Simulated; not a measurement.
{"formula": "Cs2VOF5", "space_group": "I4mm", "property": "spin–orbit splittings at the band edges", "method": {"name": "r²SCAN with spin–orbit coupling", "program": "dft", "known_error": "In our tests on 11 semiconductors with no atom heavier than tellurium, r²SCAN's split-off energies were typically 5% under the measured ones (in Carrier and Wei, arXiv:cond-mat/0403409), while its gaps are usually too narrow, and its spin splittings have had only one test against measurement (Sakano et al., arXiv:1205.3005)."}, "notes": ["The bands, and so the gap, were made self-consistent with spin–orbit coupling, with no atom moved.", "Coordinates of k are in the reciprocal axes of the conventional cell.", "The remaining notes are on the crystal's structure and ground state.", "In a chromate or an alkali metal's vanadate, the gap in r²SCAN can be too wide, as four were by 15 to 23% in our tests."], "structure": {"cell": {"a": 6.277, "c": 9.212}, "sites": [["Cs", "4b", 0, 0.5, 0], ["V", "2a", 0, 0, 0.2395], ["O", "2a", 0, 0, 0.0644], ["F", "2a", 0, 0, 0.4539], ["F", "8c", 0.2062, 0.2062, 0.2588]], "relaxed_in": "r²SCAN", "starting_structure": "a calculated one from the Alexandria database"}, "values": {"r²SCAN_gap_without_the_coupling_eV": 3.32, "r²SCAN_gap_with_the_coupling_eV": 3.3, "valence_top_at": "near k = (0, 0, 0.33)", "conduction_bottom_at": "zone-boundary point k = (0, 0, 1)", "valence_spin_splitting_meV": 0, "conduction_spin_splitting_meV": 0, "conduction_spin_splitting_coefficient_α_eV_Å": "under 0.05"}, "ground_state": {"method": "r²SCAN", "program": "dft", "energy_above_hull_meV_per_atom": 0, "magnetic_order": "none"}, "notes_on_the_results": {"notes": ["Without the coupling, neither edge is a threefold level that lies clear of the other bands, so no split-off energy is given.", "Spins at the valence edge: the band's two branches lie within 1 meV of each other. The edge is a valley away from the k-points at which time reversal makes them meet, so it has no linear coefficient.", "Spins at the conduction edge: the band's two branches lie within 1 meV of each other. Near the zone-boundary point k = (0, 0, 1) they have no splitting that is linear in k, or one with a coefficient under 0.05 eV Å."]}, "run_times": {"this_property": ["r²SCAN+SOC single point with band energies (9 atoms, 75 k-points, with a search for the band edges over many further k-points): 19 s on 16 vCPUs (AMD EPYC)."]}}